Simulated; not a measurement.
{"formula": "Ag2CuTaTe4", "space_group": "P-42m", "property": "surface energy and band edges", "of": {"face": "(0 0 1)", "terminations": ["Cu, with 2 Te at 1.38 Å beneath it as cut", "2 Te, with Ag2Ta at 1.60 Å beneath it as cut"]}, "method": {"name": "r²SCAN+rVV10 on a slab", "program": "dft"}, "notes": ["The cut breaks 5.0 Cu–Te (2.56 Å) bonds per nm², besides 2.5 Cu–Ta (2.98 Å) contacts, for the two new faces together.", "The slab's two sides differ, so its energy and stress are their means, and any pair of numbers is in the order of the terminations.", "The slab is bare and stoichiometric. A learned potential (PET-OMat) chose its cut.", "The values leave out spin–orbit coupling.", "The remaining notes are on the crystal's structure and ground state.", "r²SCAN+rVV10 puts Cu's and Ag's filled d levels too high, so such a compound's gap is typically 0.6 to 1.1 eV too narrow, and can close."], "caution": "Some of these results are doubtful; see the notes after them.", "structure": {"cell": {"a": 6.309, "c": 5.967}, "sites": [["Ag", "2e", 0.5, 0, 0], ["Cu", "1b", 0.5, 0.5, 0.5], ["Ta", "1d", 0.5, 0.5, 0], ["Te", "4n", 0.2587, 0.2587, 0.2683]], "relaxed_in": "r²SCAN+rVV10", "starting_structure": "a calculated one, made by putting other elements into a structure from the Materials Project or the Crystallography Open Database and relaxing it with the learned potential PET-OMat", "slab": {"atoms": 32, "thickness_A": 23.9, "surface_cell": {"a": 6.31, "b": 6.31, "gamma": 90.0}}}, "values": {"mean_surface_energy_J_per_m2": null, "ionisation_energy_eV": null, "electron_affinity_eV": null}, "ground_state": {"method": "r²SCAN+rVV10", "program": "dft", "energy_above_hull_meV_per_atom": 0, "magnetic_order": "none"}, "notes_on_the_results": {"notes": ["As cut, the slab has an electric field inside, from a polar cut or from charge that passes between its sides, and it wasn't relaxed. Another termination of this face needn't have one. Such a field tilts a slab's levels, and makes its energy depend on its thickness. So its figures are unreliable, and none is given as a value."], "on_the_method": {"known_error": "None applies, since it gives no value."}}, "run_times": {"this_property": ["The learned potential PET-OMat, first guess at the structure, which DFT may not use (8 atoms): 11 s on 4 vCPUs (AMD EPYC).", "The learned potential PET-OMat, screening and relaxations of candidate slabs, 3 runs (at most 128 atoms): from 61 s (1 face) to 5.0 min (12 faces) on 16 vCPUs (AMD EPYC), summing to 7.8 min.", "r²SCAN+rVV10 single point, 9 runs: from 14 s (8 atoms, 891 k-points) to 1.9 min (24 atoms, 90 k-points, cell with vacuum) on 16 vCPUs, summing to 6.7 min.", "r²SCAN+rVV10 single point, 11 runs: from 11 s (8 atoms, 4×4×4 k-mesh) to 78 s (8 atoms, 990 k-points) on 4 vCPUs, summing to 7.4 min.", "r²SCAN+rVV10 relaxation in a fixed cell, 3 runs (cell with vacuum): from 56 s (24 atoms, 6 k-points, 7 steps) to 1.8 min (48 atoms, 4 k-points, 5 steps) on 4 vCPUs, summing to 4.4 min.", "r²SCAN+rVV10 relaxation in a fixed cell, 3 runs (cell with vacuum): from 38 s (48 atoms, 4 k-points, 4 steps) to 41 s (40 atoms, 6 k-points, 4 steps) on 16 vCPUs (AMD EPYC), summing to 2.0 min.", "r²SCAN+rVV10 single point with band energies, 3 runs (cell with vacuum): from 63 s (48 atoms, 9 k-points, bands at 13 k-points) to 2.3 min (40 atoms, 12 k-points, bands at 29 k-points) on 16 vCPUs (AMD EPYC), summing to 4.5 min.", "r²SCAN+rVV10 single point with band energies, 2 runs (8 atoms, bands at 1 k-point): 10 s (54 k-points) and 10 s (36 k-points) on 4 vCPUs (AMD EPYC).", "HSE06 single point with band energies, 2 runs (8 atoms, 54 k-points): 17 s (bands at 1 k-point) and 21 s (bands at 7 k-points) on 16 vCPUs (AMD EPYC).", "HSE06 single point, 3 runs (cell with vacuum): from 71 s (32 atoms, 4 k-points) to 2.1 min (48 atoms, 4 k-points) on 16 vCPUs, summing to 4.6 min.", "Together these used 7.8 vCPU-hours.", "These runs were for 5 cuts of its faces together."]}}